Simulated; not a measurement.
{"formula": "Ba2SiSe3S", "space_group": "P2_1/m", "property": "Seebeck coefficient against doping and temperature", "of": {"carriers": "holes"}, "method": {"name": "Boltzmann equation at a constant relaxation time, on r²SCAN's bands with spin–orbit coupling and without rVV10", "program": "The DFT code and BoltzTraP2 26.3.1", "known_error": "In our only tests with gaps over 1 eV in r²SCAN, on three oxides and TiCoSb, whose gaps reach 2.2 eV, it fell short of all 14 measured coefficients, typically by a third. Our checks add no k-points between the lines that a note describes, so a value can occasionally be off by several times what they show, above all where many bands cross near an edge, as in a supercell."}, "notes": ["Each mass is that of one parabolic band with as many holes and the same conductivity or Seebeck coefficient.", "While one sign of carrier conducts, the coefficient depends on how the relaxation time changes with energy, and not on its length. The second set of values has scattering in proportion to the density of states, which in doped crystals missed measurements by more, nearly always falling short, and sometimes had the wrong sign.", "The highest power factor is sought among the dopings of 10¹⁷ to 10²¹ per cm³ that give the coefficient the carriers' own sign, and leave the Fermi level within 0.5 eV of the gap.", "Doping only moves the Fermi level in the static crystal's bands, which is crude at 10²¹ per cm³. Phonon drag and polarons are left out, and whether the crystal can be so doped or so heated isn't calculated.", "The remaining notes are on the crystal's structure and ground state.", "The gap in r²SCAN+rVV10 is typically 20 to 30% too narrow, by our tests."], "caution": "Some of these results are doubtful; see the notes after them.", "structure": {"cell": {"a": 6.8, "b": 7.019, "c": 9.12, "beta": 109.69}, "sites": [["Ba", "2e", 0.1975, 0.25, 0.4131], ["Ba", "2e", 0.2879, 0.25, 0.9593], ["Si", "2e", 0.6997, 0.25, 0.791], ["Se", "2e", 0.9063, 0.25, 0.6395], ["Se", "4f", 0.4849, 0.505, 0.7239], ["S", "2e", 0.8578, 0.25, 0.036]], "relaxed_in": "r²SCAN+rVV10", "starting_structure": "a calculated one, made by putting other elements into a structure from the Materials Project or the Crystallography Open Database and relaxing it with the learned potential PET-OMat"}, "values": {"net_doping_per_cm3": [1e+18, 1e+19, 1e+20, 1e+21], "seebeck_coefficient_microvolt_per_K": {"300 K": [578, 381, 194, 42], "600 K": [656, 458, 261, 80], "900 K": [696, 497, 300, 111]}, "seebeck_coefficient_with_scattering_by_density_of_states_microvolt_per_K": {"300 K": [516, 321, 151, 21], "600 K": [615, 418, 226, 44], "900 K": [657, 459, 262, 68]}, "seebeck_coefficient_by_axis_microvolt_per_K": {"best conducting": {"300 K": [580, 383, 196, 42], "600 K": [657, 459, 263, 79], "900 K": [695, 496, 299, 106]}, "second": {"300 K": [564, 367, 174, null], "600 K": [630, 431, 234, null], "900 K": [null, null, null, null]}, "third": {"300 K": [null, null, null, null], "600 K": [null, null, null, null], "900 K": [null, null, null, null]}}, "conductivity_over_relaxation_time_1e18_per_ohm_m_s": {"300 K": [0.043, 0.43, 4.2, 33], "600 K": [0.038, 0.38, 3.7, 30], "900 K": [0.032, 0.32, 3.1, 25]}, "conductivity_over_relaxation_time_by_axis_1e18_per_ohm_m_s": {"best conducting": {"300 K": [0.12, 1.2, 12, 96], "600 K": [0.11, 1.1, 10, 85], "900 K": [0.09, 0.9, 8.8, 71]}, "second": {"300 K": [0.0075, 0.075, 0.7, null], "600 K": [0.0055, 0.054, 0.51, null], "900 K": [null, null, null, null]}, "third": {"300 K": [null, null, null, null], "600 K": [null, null, null, null], "900 K": [null, null, null, null]}}, "fermi_level_below_the_valence_band_top_eV": {"300 K": [-0.11, -0.05, 0.02, 0.18], "600 K": [-0.27, -0.15, -0.03, 0.17], "900 K": [-0.46, -0.28, -0.1, 0.14]}, "conductivity_mass_in_electron_masses": {"300 K": [0.65, 0.66, 0.68, 0.85], "600 K": [0.75, 0.75, 0.77, 0.95], "900 K": [0.89, 0.89, 0.91, 1.1]}, "seebeck_mass_in_electron_masses": {"300 K": [1.9, 1.9, 2.0, 1.4], "600 K": [1.8, 1.8, 1.7, 1.4], "900 K": [1.6, 1.6, 1.6, 1.4]}, "highest_power_factor_over_relaxation_time_1e10_W_per_m_K2_s": {"300 K": 16, "600 K": 31, "900 K": 39}, "doping_at_that_power_factor_per_cm3": {"300 K": 2e+20, "600 K": 3e+20, "900 K": 4e+20}, "seebeck_coefficient_at_that_power_factor_microvolt_per_K": {"300 K": 156, "600 K": 172, "900 K": 181}, "gap_of_these_bands_eV": 2.88}, "ground_state": {"method": "r²SCAN+rVV10", "program": "dft", "energy_above_hull_meV_per_atom": 27, "magnetic_order": "none"}, "notes_on_the_results": {"notes": ["The bands have a gap of 2.88 eV, against a gap of 2.91 eV without spin–orbit coupling.", "Within 0.3 eV of their top, the valence bands have maxima at Γ (one valley) and at the zone-boundary point k = (0, 0, 0.5) (one valley, 0.13 eV lower). Here k is in the reciprocal axes of the conventional cell. Valleys with a barrier of under 15 meV between them count as one. Where two bands cross, the interpolation can make the crossing look like a valley.", "The sums count the calculated bands' states within 1.2 eV of the band edges, with BoltzTraP2's limit on the Fermi function's argument (fd._FD_XMAX) set to 60. For the second set, our script finds the mean squared velocity at each energy in bins of 0.005 meV, on up to eight randomly shifted k-meshes.", "BoltzTraP2 interpolated the bands from 2,496 k-points that symmetry leaves distinct, and misses further points near the edges by about 1 meV. The crystal's lattice planes lie up to 8.6 Å apart, so each k-point near a band edge was put on a line of 16 across the zone, at right angles to those planes. As a check, the sums were repeated with lines of half as many, and with a Fourier series that is smoother from one line to the next, each time with other random shifts. That changes the given tables of Seebeck coefficients and conductivities by 5% or less, with a coefficient's size taken as at least 86 μV/K and at most 500. Any that it changes by over 5%, or doesn't give, is null, as is an axis's coefficient wherever its conductivity is. So is any mass or power factor that rests on one, or itself changes by over 10%, or whose best doping isn't settled.", "The values without an axis are for grains of all orientations side by side. In so low a symmetry the axes are the conductivity's principal ones, which are found anew at each doping and temperature. It can conduct under 5% as well along the second and along the third as it does at best, so the coefficient there is of little use."]}, "run_times": {"this_property": ["r²SCAN single point, 2 runs (14 atoms): 11 s (24 k-points) and 24 s (96 k-points) on 4 vCPUs (AMD EPYC).", "r²SCAN single point with band energies (14 atoms, 24 k-points, bands at 85 k-points): 15 s on 16 vCPUs (AMD EPYC).", "r²SCAN single point with band energies, 3 runs (14 atoms, 24 k-points): from 15 s (bands at 10 k-points) to 23 s (bands at 24 k-points) on 4 vCPUs (AMD EPYC), summing to 57 s.", "r²SCAN+SOC single point with band energies, 4 runs (14 atoms, 24 k-points): from 30 s (bands at 35 k-points) to 98 s (bands at 121 k-points) on 16 vCPUs (AMD EPYC), summing to 4.9 min.", "r²SCAN+SOC single point with band energies, 9 runs (14 atoms, 24 k-points): from 2.2 min (bands at 235 k-points) to 8.6 min (bands at 236 k-points) on 16 vCPUs (Intel Xeon), summing to 48 min.", "BoltzTraP2, band interpolation and Boltzmann transport, 3 runs (14 atoms, 16 bands): from 23 s (1,256 irreducible k-points) to 73 s (2,496 irreducible k-points) on 4 vCPUs (AMD EPYC), summing to 2.5 min.", "BoltzTraP2, band interpolation and search for valleys (14 atoms, 16 bands, 385 irreducible k-points): 4 s on 4 vCPUs (AMD EPYC).", "Together these used 15 vCPU-hours."]}}